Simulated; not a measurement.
{"title": "CH₃F breaking its C–F bond, on bare TiN(100)", "sort": "an etchant's dissociation", "process": "chemical etching, by neutral molecules or atoms in a vacuum, with no ions, light or solvent", "equation": "the surface + CH₃F(g) → CH₃ (on 1 Ti) + F (on 1 Ti)", "notation": "A star marks an atom that is bound to the rest of the solid, a dot a dangling bond, and (g) one molecule or atom in the gas.", "surface": "bare TiN(100).", "molecules": ["CH₃F, fluoromethane"], "series": [{"series": "A molecule breaks one of its bonds on a bare surface (the surface: bare TiN(100))", "what_changes": "the etchant", "here": "CH₃F"}, {"series": "A molecule breaks one of its bonds on a bare surface (the etchant: CH₃F)", "what_changes": "the surface and its site", "here": "bare TiN(100)"}], "method": {"slab": "The slab was cut from the bulk crystal, with 4 atomic layers. The lowest 2 are held at the bulk's places. For this record DFT relaxed all but the 52 held atoms of the slab's 104 (Ti₅₂N₅₂), in a periodic cell of 10.77 by 10.77 Å at 90° (1.16 nm²) that is 22.5 Å high.", "dft": "Plane-wave PAW DFT, with a cutoff of 570 eV (around which the plane waves fade out), a 3×3 mesh of k-points centred on Γ, Gaussian smearing of 0.2 eV and a dipole correction. Each gas is one molecule in a box, at the same cutoff. Structures were converged on r²SCAN+rVV10's own forces, to 0.03 eV/Å unless a doubt says otherwise, by our optimiser, in which a learned potential only chooses the next point. Each energy is then a single point with a search for lower electronic states, magnetic ones included. The values in rev-vdW-DF2 and RPBE are such single points on r²SCAN+rVV10's structures, and not those methods' own minima or saddles. RPBE has no dispersion term, so can put a state that dispersion binds, as it does a large adsorbed molecule, far too high.", "search": "Paths were searched with the potential PET-MAD (PET-MAD-S 1.6, learned from r²SCAN without spin), with D3(BJ) added. From 3 choices of reacting atoms it relaxed 105 poses with the bonds half made, tried to climb from 13 of them to saddles, and drove the bonds from 10 other starts, and found 23 paths, repeats included. The choices were of these sorts: with only F drawn to Ti; with F drawn to Ti and C to N; with F drawn to Ti and C to Ti. 5 of the lowest paths were then tried in DFT. The record gives one that runs downhill from the gas if there is one, and otherwise the lowest, preferring those without side reactions. Each saddle has a negative curvature in DFT, and was followed down on both sides. A lower path, or another reaction altogether, may exist. Any barrier between the gas and the path's start wasn't searched for in DFT. Beside those counts, a second search from 29 new starts, with another learned potential, offered DFT one further path. The lowest product was sought from poses of the whole gas, and then by 394 relaxations in another learned potential, with the fragments set down at random sites or as in like cases' products. DFT relaxed 4 of the forms that those searches gave. The times that are listed leave out those searches' runs on the potentials.", "zero_point_terms": "They are harmonic, from the vibrations of 11 atoms at and around the reacting bonds, with all the others held.", "warnings": "The optimiser's points go through the program's interface for dynamics, which can warn of a trajectory's energy whenever the search jumps to an unrelated structure. A real change of electronic state at a given structure shows against its single point, and is then listed as a doubt."}, "known_errors": ["This sort of step hasn't been checked against measurements. Where 17 saddles from the same search were set against experiments, mostly for small molecules on silicon and metals, r²SCAN+rVV10's energy from the gas was off by 0.38 eV on average (70% of their mean size), and too low in 16. In a related check of 14 measured bonds of H, O, Cl and I atoms to metals, r²SCAN+rVV10 overbound by a mean 12% (28% in the four with a halogen), where RPBE erred by 5%.", "In a random 44 steps with a whole barrier, a harder search from another seed moved that by a mean 0.04 eV (3%), and lowered no highest saddle by over 0.05 eV, but in two it found only a barrier 0.3 or 0.5 eV (5 or 48%) higher. Of eight with a partial or stray path, it lowered one by 1.05 eV (75% of those barriers' mean). Of 11 with no barrier, it gave a saddle in one. ", "Energies are electronic ones, extrapolated to no smearing, with no zero-point, thermal or entropy terms and no spin–orbit coupling. They hold for this slab and coverage, and the slab's size wasn't varied for this case.", "In tests on other adsorbates, a slab of six layers bound them less strongly than this one, by a mean 0.09 eV in r²SCAN+rVV10 (1 to 11%)."], "doubts": ["Some of these results are doubtful; see the notes after them."], "reacting_bonds": {"mechanism_searched": "One C–F bond parts. The halves were drawn towards open atoms of the surface, but are free to end anywhere, or to part further.", "site_and_mechanism": "with only F drawn to Ti", "bonds_to_break": ["F109–C105"], "pairs_that_the_search_drew_together": ["Ti79–F109"]}, "outcome": "One saddle was found on the path. The lowest product found with no other bond of the gas parted is another form of CH₃ (on 1 Ti) + F (on 1 Ti).", "values": [{"quantity": "barrier", "definition": "The energy of the saddle less that of the path's start.", "eV": {"r²SCAN+rVV10": 0.66, "rev-vdW-DF2": 0.64, "RPBE": 0.63}, "agreement": "The slab's 2 methods with dispersion span 0.02 eV, or 3% of r²SCAN+rVV10's value.", "zero_point_term_to_add_eV": {"r²SCAN+rVV10": -0.12}}, {"quantity": "saddle's energy from the gas", "definition": "The energy of the saddle less that of the reactants apart. It's negative where the saddle lies below the gas's level.", "eV": {"r²SCAN+rVV10": 0.17, "rev-vdW-DF2": 0.26, "RPBE": 0.73}, "agreement": "The slab's 2 methods with dispersion agree on the sign, and span 0.09 eV, or 53% of r²SCAN+rVV10's value. RPBE, without dispersion, has the same sign as r²SCAN+rVV10.", "zero_point_term_to_add_eV": {"r²SCAN+rVV10": -0.07}}, {"quantity": "reverse barrier", "definition": "The energy of the saddle less that of the path's end.", "eV": {"r²SCAN+rVV10": 2.65, "rev-vdW-DF2": 2.27, "RPBE": 2.33}, "agreement": "The slab's 2 methods with dispersion span 0.38 eV, or 14% of r²SCAN+rVV10's value.", "zero_point_term_to_add_eV": {"r²SCAN+rVV10": 0.01}}, {"quantity": "largest rise", "definition": "Each method's own largest rise from one state to a later one, between the reactants and the products, among the states that it calculated. In r²SCAN+rVV10 it's from the path's start to the saddle.", "eV": {"r²SCAN+rVV10": 0.66, "rev-vdW-DF2": 0.64, "RPBE": 0.73}, "agreement": "The slab's 2 methods with dispersion span 0.02 eV, or 3% of r²SCAN+rVV10's value.", "zero_point_term_to_add_eV": {"r²SCAN+rVV10": -0.12}}, {"quantity": "adsorption energy", "definition": "The energy of the path's start less that of the reactants apart. It's negative where the gas binds, before it reacts. Only places near the reacting sites were searched.", "eV": {"r²SCAN+rVV10": -0.5, "rev-vdW-DF2": -0.38, "RPBE": 0.09}, "agreement": "The slab's 2 methods with dispersion agree on the sign, and span 0.12 eV, or 24% of r²SCAN+rVV10's value. RPBE, without dispersion, has the opposite sign to r²SCAN+rVV10.", "zero_point_term_to_add_eV": {"r²SCAN+rVV10": 0.05}}, {"quantity": "reaction energy", "definition": "The energy of the path's end less that of the reactants apart. It's negative where the step releases energy. The product is the minimum in which this path ends, and may not be the lowest.", "eV": {"r²SCAN+rVV10": -2.48, "rev-vdW-DF2": -2.01, "RPBE": -1.6}, "agreement": "The slab's 2 methods with dispersion agree on the sign, and span 0.47 eV, or 19% of r²SCAN+rVV10's value. RPBE, without dispersion, has the same sign as r²SCAN+rVV10.", "zero_point_term_to_add_eV": {"r²SCAN+rVV10": -0.08}}, {"quantity": "reaction energy to the lowest product found", "definition": "The energy of the same bond's splitting, to the lowest product of a separate search over sites and conformers, which a learned potential proposed and DFT relaxed. No path to that product was calculated. This case's series take this value. In it C105 is bonded to H108, H107, H106 and Ti88; F109 is bonded to Ti79.", "eV": {"r²SCAN+rVV10": -2.58, "rev-vdW-DF2": -2.1, "RPBE": -1.73}, "agreement": "The slab's 2 methods with dispersion agree on the sign, and span 0.48 eV, or 19% of r²SCAN+rVV10's value. RPBE, without dispersion, has the same sign as r²SCAN+rVV10."}], "rate_constants": {"about": "log₁₀ of rates in s⁻¹ over one saddle at one site, by harmonic transition-state theory. Each takes its method's energies, and r²SCAN+rVV10's quantum vibrations of the atoms that the zero-point terms cover, with those under 50 cm⁻¹ raised to that. The spread is that of the methods with dispersion. It isn't the whole error, since tunnelling, other paths, anharmonic motion and the other atoms' entropy are left out. None is given where a barrier is too low for the theory, or from a molecule that the method binds by under 3kT. They haven't been checked against measurements, and aren't rates of growth or etching.", "tables": [{"of": "From the gas over the saddle. It's for a free site and an ideal gas at 1 Torr, and holds while adsorbed molecules mostly desorb again. None is given where they would mostly fill the site.", "rates": [{"celsius": 25, "log10_per_second": {"r²SCAN+rVV10": 0.5, "rev-vdW-DF2": -1.0, "RPBE": -8.9}, "spread_in_decades": 1.5}, {"celsius": 250, "log10_per_second": {"r²SCAN+rVV10": 1.6, "rev-vdW-DF2": 0.8, "RPBE": -3.7}, "spread_in_decades": 0.8}, {"celsius": 600, "log10_per_second": {"r²SCAN+rVV10": 2.5, "rev-vdW-DF2": 2.0, "RPBE": -0.7}, "spread_in_decades": 0.5}]}, {"of": "From the path's start over the saddle. The molecule can desorb instead, so this doesn't rank gases by how readily they react.", "rates": [{"celsius": 25, "log10_per_second": {"r²SCAN+rVV10": 3.5, "rev-vdW-DF2": 3.9, "RPBE": null}, "spread_in_decades": 0.4}, {"celsius": 250, "log10_per_second": {"r²SCAN+rVV10": 7.7, "rev-vdW-DF2": 7.9, "RPBE": null}, "spread_in_decades": 0.2}, {"celsius": 600, "log10_per_second": {"r²SCAN+rVV10": 10.0, "rev-vdW-DF2": 10.2, "RPBE": null}, "spread_in_decades": 0.2}]}, {"of": "Backwards from the path's end over the saddle.", "rates": [{"celsius": 25, "log10_per_second": {"r²SCAN+rVV10": -32.1, "rev-vdW-DF2": -25.6, "RPBE": -26.6}, "spread_in_decades": 6.5}, {"celsius": 250, "log10_per_second": {"r²SCAN+rVV10": -12.7, "rev-vdW-DF2": -9.0, "RPBE": -9.5}, "spread_in_decades": 3.7}, {"celsius": 600, "log10_per_second": {"r²SCAN+rVV10": -2.3, "rev-vdW-DF2": -0.1, "RPBE": -0.4}, "spread_in_decades": 2.2}]}]}, "notes": ["DFT's first search ran out of steps or time with its best path's top at +0.17 eV from the reactants apart in r²SCAN+rVV10. It then tried the proposed paths whose lower saddles it had converged but not followed. That gave a path whose saddles and end reach +0.17 eV, and whose end, which may be no minimum or may have reacted further, lies at -2.48 eV. It was less sound or not clearly better, so this record gives the first. The first's end lies at -2.48 eV.", "rev-vdW-DF2's values are less sure, since the program warned of the path's start, the saddle and the path's end (density in vacuum).", "RPBE's values are less sure, since the program warned of the path's start, the saddle and the path's end (density in vacuum)."], "states": {"about": "All of these are r²SCAN+rVV10's, unless a key names another method. An atom's number is its place in the cell, and a bonded neighbour is any atom within about 1.3 times the sum of the covalent radii, which at a saddle can be a mere contact. Energies count from the surface before the step, with any arriving gas far away. An imaginary wavenumber is from DFT's curvature along a direction that the optimiser's model gave, so its size is a lower limit. Stiff vibrations are the harmonic ones above 1300 cm⁻¹, of the atoms around the reacting bonds alone. Atoms' moments are Hirshfeld's. Where a molecule has no bound empty level, its LUMO is a state of its box. A d band's centre is taken from 10 eV below the Fermi level to 5 eV above. The dipole is the whole cell's, and is positive where its positive end is on top.", "in_order": [{"state": "the surface before the step", "is": "a minimum", "bonded_neighbours_Å": {"Ti79": "N66 2.00, N104 2.12, N101 2.12, N92 2.12, N102 2.12"}, "bader_charges_e": {"Ti79": 1.84}, "work_function_eV": 2.79, "d_band_centres_from_the_fermi_level_eV": {"Ti79": 0.6}, "dipole_e_Å": -0.14}, {"state": "the arriving gas", "is": "a molecule of CH₃F", "lengths_Å": {"F109–C105": 1.39}, "stiff_vibrations_per_cm": [1481, 1491, 1491, 3025, 3110, 3112], "bonded_neighbours_Å": {"C105": "H107 1.09, H108 1.09, H106 1.09, F109 1.39", "F109": "C105 1.39"}, "bader_charges_e": {"C105": 0.62, "F109": -0.67}, "homo_lumo_gap_eV": {"r²SCAN+rVV10": 8.36}}, {"state": "the path's start", "is": "a minimum", "energy_eV": -0.5, "lengths_Å": {"F109–C105": 1.41, "Ti79–F109": 2.32}, "stiff_vibrations_per_cm": [1456, 1470, 1493, 3038, 3132, 3144], "bonded_neighbours_Å": {"Ti79": "N66 2.04, N102 2.12, N101 2.12, N92 2.12, N104 2.12, F109 2.32", "C105": "H108 1.09, H106 1.09, H107 1.09, F109 1.41", "F109": "C105 1.41, Ti79 2.32"}, "bader_charges_e": {"Ti79": 1.88, "C105": 0.54, "F109": -0.69, "sum over the atoms from the gas": -0.03}, "work_function_eV": 2.34, "dipole_e_Å": 0.14}, {"state": "the saddle", "is": "a saddle", "energy_eV": 0.17, "lengths_Å": {"F109–C105": 1.77, "Ti79–F109": 2.03}, "imaginary_wavenumber_per_cm": 717, "stiff_vibrations_per_cm": [1423, 1429, 3100, 3257, 3271], "bonded_neighbours_Å": {"Ti79": "F109 2.03, N66 2.12, N92 2.12, N104 2.12, N102 2.13, N101 2.13", "C105": "H108 1.08, H107 1.08, H106 1.08, F109 1.77", "F109": "C105 1.77, Ti79 2.03"}, "bader_charges_e": {"Ti79": 1.96, "C105": 0.15, "F109": -0.65, "sum over the atoms from the gas": -0.35}, "moments_muB": {"cell": -0.6, "Ti79": -0.1, "C105": -0.28, "F109": -0.05}, "work_function_eV": 2.76, "dipole_e_Å": -0.13}, {"state": "the path's end", "is": "a minimum", "energy_eV": -2.48, "lengths_Å": {"F109–C105": 3.24, "Ti79–F109": 1.81}, "stiff_vibrations_per_cm": [1429, 1430, 2986, 3058, 3097], "bonded_neighbours_Å": {"Ti79": "F109 1.81, N92 2.13, N104 2.13, N101 2.13, N102 2.13, N66 2.27", "C105": "H108 1.09, H107 1.10, H106 1.10, Ti83 2.14", "F109": "Ti79 1.81"}, "bader_charges_e": {"Ti79": 2.07, "C105": -0.44, "F109": -0.69, "sum over the atoms from the gas": -1.19}, "work_function_eV": 3.71, "dipole_e_Å": -0.75, "other_bonds_since_the_reactants": "Ti83–C105 formed"}]}, "structures": {"about": "Positions in Å of the reacting groups and the atoms that hold them, with the vacuum along +z. The minima and saddles are r²SCAN+rVV10's. The slab is periodic in its plane, so two bonded atoms may be printed a cell apart.", "the path's start": "N66 9.11 8.28 10.24; Ti79 9.11 8.29 12.29; Ti83 11.60 6.62 12.23; N92 11.19 8.70 12.39; N101 7.03 7.87 12.38; N102 8.70 10.36 12.38; N104 9.53 6.21 12.39; C105 10.09 7.62 15.37; H106 11.05 8.07 15.12; H107 10.06 6.57 15.10; H108 9.84 7.78 16.42; F109 9.10 8.28 14.61", "the saddle": "N66 9.11 8.28 10.26; Ti79 9.12 8.28 12.38; Ti83 11.60 6.63 12.23; N92 11.20 8.70 12.37; N101 7.02 7.86 12.37; N102 8.70 10.37 12.37; N104 9.53 6.20 12.37; C105 10.29 7.52 15.46; H106 11.18 8.02 15.13; H107 10.16 6.49 15.15; H108 9.88 7.80 16.42; F109 9.09 8.30 14.41", "the path's end": "N66 9.11 8.28 10.28; Ti79 9.11 8.29 12.55; Ti83 11.60 6.63 12.54; N92 11.19 8.70 12.36; N101 7.03 7.87 12.34; N102 8.70 10.37 12.34; N104 9.53 6.21 12.36; C105 11.69 6.57 14.68; H106 12.63 6.99 15.05; H107 11.62 5.54 15.05; H108 10.86 7.15 15.09; F109 9.00 8.36 14.36"}, "notes_on_the_results": {"doubts": ["The program warned of the electronic state or energy of the lowest product (density in vacuum).", "The program warned of the lowest product in rev-vdW-DF2 (density in vacuum).", "The program warned of the lowest product in RPBE (density in vacuum).", "The program warned of the electronic state or energy of the path's start (density in vacuum).", "The program warned of the electronic state or energy of the saddle (density in vacuum).", "The program warned of the electronic state or energy of the path's end (density in vacuum)."]}, "run_times": ["search for the step's paths with the learned potential PET-MAD and D3(BJ) (109 atoms): 1,082 s on 16 vCPUs (AMD EPYC).", "starts for a second search with the learned potential PET-MAD and D3(BJ) (109 atoms): 182 s on 8 vCPUs (AMD EPYC).", "searches for saddles and their ends with a learned potential, and not DFT (109 atoms): 68 s on one shared H100.", "single points on a second search's paths with the learned potential PET-MAD and D3(BJ) (109 atoms): 40 s on 4 vCPUs (AMD EPYC).", "r²SCAN+rVV10 relaxation, with the learned potential PET-MAD choosing the steps, 6 runs (104 to 109 atoms): 151 to 409 s each on 16 vCPUs (AMD EPYC, AMD EPYC 9755, AMD EPYC 9R45).", "r²SCAN+rVV10 single point, with a search for lower electronic states, 12 runs (104 to 109 atoms): 604 to 2,933 s each on 16 vCPUs (AMD EPYC, AMD EPYC 9755, Intel Xeon, Intel Xeon 6975P-C).", "r²SCAN+rVV10 relaxation of a molecule in the DFT code, with the learned potential PET-MAD choosing the steps (5 atoms): 12 s on 8 vCPUs (AMD EPYC).", "r²SCAN+rVV10 single point of a molecule in the DFT code, with a search for lower electronic states (5 atoms): 22 s on 8 vCPUs (AMD EPYC).", "r²SCAN+rVV10 search for saddles and their ends in the DFT code, with the learned potential PET-MAD choosing the steps, 2 runs (109 atoms): 3,354 to 5,974 s each on 16 vCPUs (Intel Xeon 6975P-C).", "r²SCAN+rVV10 search for saddles and their ends in the DFT code, with the learned potential PET-MAD choosing the steps, 2 runs (109 atoms): 54,693 to 54,817 s each on 32 vCPUs (Intel Xeon, Intel Xeon 6975P-C).", "r²SCAN+rVV10 single point, with a search for lower electronic states, 6 runs (109 atoms): 493 to 661 s each on 32 vCPUs (AMD EPYC 9755, Intel Xeon 6975P-C).", "rev-vdW-DF2 single point, with a search for lower electronic states, 2 runs (104 to 109 atoms): 544 to 787 s each on 16 vCPUs (AMD EPYC 9755, Intel Xeon).", "RPBE single point, with a search for lower electronic states, 2 runs (104 to 109 atoms): 504 to 559 s each on 16 vCPUs (AMD EPYC, Intel Xeon 6975P-C).", "rev-vdW-DF2 single point of a molecule in the DFT code, with a search for lower electronic states (5 atoms): 15 s on 8 vCPUs (AMD EPYC).", "RPBE single point of a molecule in the DFT code, with a search for lower electronic states (5 atoms): 9 s on 8 vCPUs (AMD EPYC).", "rev-vdW-DF2 single points on 3 structures in the DFT code, with a search for lower electronic states, 2 runs (109 atoms): 1,130 to 1,248 s each on 32 vCPUs (AMD EPYC 9755).", "RPBE single points on 3 structures in the DFT code, with a search for lower electronic states, 2 runs (109 atoms): 1,071 to 1,322 s each on 32 vCPUs (AMD EPYC 9755, Intel Xeon 6975P-C).", "r²SCAN+rVV10 force constants by finite differences in the DFT code, 6 runs (104 to 109 atoms): 2,221 to 6,697 s each on 16 vCPUs (AMD EPYC 9755, Intel Xeon).", "r²SCAN+rVV10 force constants by finite differences in the DFT code (5 atoms): 70 s on 8 vCPUs (AMD EPYC).", "r²SCAN+rVV10 force constants by finite differences in the DFT code, 2 runs (109 atoms): 5,026 to 7,764 s each on 32 vCPUs (AMD EPYC 9755, Intel Xeon 6975P-C)."]}